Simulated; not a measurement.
{"material": "amorphous SiO₂/largely crystalline HfO₂ with an oxide layer of 75% Ac and 25% Ga", "family": "dipole layers between amorphous silica and largely crystalline hafnia", "design": {"dopant": "Ac", "codopant": "Ga", "share": 25}, "added_cations_1e14_per_cm2": {"Ac": 5.44, "Ga": 1.81}, "method": "Learned potentials made this structure. NEP89 quenched the two films, and PET-MAD relaxed them, and then, with every mass set to 25 u, melted the middle of the stack at 5000 K, held it at 3200 K for 4.5 ps, cooled it to 1400 K in 9 ps and then to 100 K, and relaxed it. r²SCAN at 500 eV (PAW, Γ point, dipole correction) then relaxed it for up to 12 steps, towards 0.12 eV/Å. Atoms tagged 0 stayed where the potentials put them, and those tagged 2 moved as one body. The undoped stacks' and crystalline oxides' values were calculated beforehand in the DFT code, with the same PAW files. A threshold shift is the vacuum step of a blank, which is the same stack with a layer of HfO₂, less this stack's.", "check_against_measurements": "This method missed its check: for six elements, differences between mean shifts were 0.32 V off, where 0.25 was allowed and predicting no change gives 0.44. That supports a large change's direction, and not its size. The other quantities are unchecked. No measured shift was compared for Ac. No measured shift was compared for Ga.", "limits": "There is no silicon channel, gate metal or fixed charge, and the layer was put at the interface by hand. The potentials have no explicit long-range electrostatics. PET-MAD's energies favour large dipoles more than r²SCAN's do, so it probably exaggerates differences between layers. The slab's free faces can set its gap. The melt's height is fixed by an assumed volume for each oxide, which the added thickness mostly repeats.", "note": "This is one small glass. Its step scatters from glass to glass by 0.6 to 1.2 V, depending on the layer, so only the mean of many is a prediction. A state's shares are as the DFT code divides it among the atoms, and another division would give other shares.", "zero_of_the_shifts": "The blank only adds HfO₂ to HfO₂, which should shift nothing, yet its vacuum step lies 0.26 ± 0.05 V from that of the stack with no layer, for an unknown cause. So the zero of these shifts is unsure by about that much, and those from the blank were mostly more negative than the measured ones.", "threshold_shift_of_all_cells_V": {"mean": -0.491, "standard_error": 0.072, "cells": 126, "mean_from_the_stack_with_no_layer": -0.238}, "r2SCAN": {"vacuum_step_hafnia_less_silica_eV": -1.263, "slab_gap_eV": 4.038, "highest_filled_state_shares": {"O": 0.92, "Si": 0.08, "Hf": 0.0, "Ga": 0.0, "Ac": 0.0}, "lowest_empty_state_shares": {"O": 0.39, "Si": 0.0, "Hf": 0.6, "Ga": 0.0, "Ac": 0.01}, "threshold_shift_V": -0.381, "largest_force_left_eV_per_angstrom": 0.101, "dopants": {"Ac": {"effective_coordination_number": 6.21, "oxygen_bond_angstrom": 2.548, "share_of_its_oxygens_on_Si": 0.31, "share_of_its_oxygens_on_Hf": 0.76}, "Ga": {"effective_coordination_number": 3.97, "oxygen_bond_angstrom": 1.85, "share_of_its_oxygens_on_Si": 0.12, "share_of_its_oxygens_on_Hf": 0.5}}, "Si_O_Si_bridges": 42, "oxygens_on_one_Si": 11, "O_O_bonds": 0}, "structure_from_the_learned_potentials": {"cell_angstrom": [10.5, 10.5, 30.0], "elements": "O O O O O O Si Si Si O O O Si O Si Si Si Si O O O O O Si O O O Si O O Si O O O Si O O O Si O O Si O O O O O Si Si O Si O O O O O Si O O Si O Si O Si Si Si O O Si O O O O Hf Hf O Hf Hf O O Hf O O O Hf O O O O O O O Hf O Hf O O O O O Hf Hf O O O Hf Hf Hf O Hf O Hf O O O Hf O Hf O O O O O Hf O O O O O Hf O O Hf O Hf O O O Hf O O Hf Hf O O O Ga O Ac O Ac O O Ac O Ga Ac O O Ac Ac O O O", "tags": "11001100000011010001100001110101101101101100000100001011100001010101011112222112122221212122212121222122211211112112121221211112221211111111221211111111111111111111", "positions_angstrom": [[10.011, 7.051, 15.508], [5.641, 6.141, 9.487], [2.245, 6.961, 6.147], [9.739, 0.756, 5.36], [0.046, 1.37, 10.867], [6.575, 10.222, 10.591], [4.377, 3.445, 6.928], [8.325, 4.834, 6.709], [2.793, 5.748, 7.076], [3.972, 4.904, 6.296], [1.731, 2.239, 8.999], [9.006, 8.667, 5.688], [3.693, 0.588, 11.531], [3.377, 9.849, 12.507], [6.05, 4.673, 8.937], [7.595, 0.303, 11.693], [5.438, 9.182, 6.765], [8.047, 7.608, 6.485], [8.058, 1.578, 7.131], [3.905, 3.553, 13.254], [3.85, 7.817, 10.774], [2.16, 9.079, 7.898], [0.265, 2.458, 6.937], [9.608, 6.411, 8.72], [4.755, 3.789, 8.489], [6.812, 3.94, 10.152], [1.588, 8.144, 13.994], [10.496, 10.29, 11.245], [3.973, 8.956, 6.089], [8.642, 4.351, 12.013], [6.451, 1.424, 7.009], [7.931, 1.896, 11.406], [5.328, 1.842, 14.701], [10.213, 9.863, 7.568], [9.25, 5.926, 11.996], [0.992, 3.708, 11.222], [1.187, 9.284, 5.49], [9.414, 6.224, 10.368], [3.302, 4.467, 14.428], [9.506, 5.06, 7.822], [0.082, 5.676, 12.949], [5.138, 2.5, 13.266], [5.422, 9.258, 8.408], [1.712, 4.614, 7.547], [3.032, 2.526, 6.815], [6.487, 8.022, 6.358], [5.645, 2.652, 6.297], [4.273, 6.976, 9.596], [9.346, 2.083, 6.271], [3.34, 6.514, 8.388], [2.411, 8.58, 6.362], [6.914, 4.845, 7.556], [8.045, 8.976, 15.324], [8.411, 7.38, 8.094], [0.628, 9.433, 10.048], [8.953, 9.952, 11.478], [1.353, 2.338, 10.55], [0.404, 7.352, 8.491], [8.251, 6.157, 5.772], [1.647, 2.975, 7.569], [6.047, 0.08, 6.205], [2.114, 9.578, 13.46], [5.942, 1.275, 8.542], [7.391, 3.411, 11.55], [10.173, 9.781, 5.947], [5.509, 0.0, 9.432], [8.738, 3.546, 5.787], [4.034, 0.192, 10.022], [0.667, 8.96, 8.511], [6.417, 3.443, 12.846], [0.792, 10.112, 12.644], [2.456, 1.608, 11.502], [9.895, 3.627, 16.083], [2.028, 4.438, 23.107], [9.025, 4.432, 23.113], [0.276, 0.297, 22.816], [0.281, 7.022, 24.209], [6.657, 0.014, 15.09], [5.517, 9.435, 20.926], [7.279, 5.548, 22.828], [3.697, 9.955, 16.435], [7.279, 0.298, 22.822], [5.53, 5.878, 24.64], [0.26, 3.019, 22.624], [3.777, 1.769, 24.208], [7.572, 1.398, 19.747], [2.026, 0.629, 24.625], [2.037, 7.206, 19.743], [5.525, 3.066, 24.593], [5.211, 2.187, 19.818], [2.036, 8.322, 24.572], [3.795, 8.271, 22.62], [0.272, 1.77, 24.208], [7.326, 4.231, 18.536], [3.786, 7.024, 24.208], [10.157, 1.101, 14.799], [9.032, 8.319, 24.586], [0.355, 3.984, 18.677], [2.032, 5.882, 24.631], [2.019, 3.069, 24.574], [5.531, 9.684, 23.104], [0.239, 8.058, 20.466], [9.028, 0.624, 24.633], [3.78, 0.298, 22.814], [5.536, 8.32, 24.583], [5.738, 0.306, 19.202], [1.772, 0.325, 19.294], [5.531, 4.433, 23.116], [1.921, 9.504, 20.976], [0.376, 3.203, 20.46], [3.546, 4.585, 18.614], [3.72, 8.482, 20.497], [5.522, 0.624, 24.631], [9.119, 9.315, 20.958], [8.998, 3.994, 20.915], [7.275, 1.77, 24.215], [5.581, 4.481, 20.974], [9.027, 9.683, 23.106], [2.365, 2.212, 19.637], [9.034, 5.876, 24.637], [3.785, 3.02, 22.627], [3.722, 10.059, 19.216], [3.783, 5.546, 22.823], [3.788, 3.574, 20.333], [1.576, 5.846, 16.769], [1.998, 4.321, 21.05], [3.965, 4.121, 15.868], [9.018, 3.067, 24.591], [7.273, 3.017, 22.63], [2.029, 9.688, 23.1], [9.397, 6.846, 19.714], [0.277, 5.545, 22.822], [2.964, 6.508, 18.119], [2.044, 0.59, 17.335], [8.986, 0.048, 19.286], [7.303, 9.436, 18.851], [3.128, 8.195, 17.07], [2.333, 10.36, 14.876], [1.199, 6.29, 14.558], [5.293, 0.476, 17.284], [0.275, 8.269, 22.623], [7.283, 7.024, 24.215], [7.14, 3.315, 20.279], [7.285, 8.268, 22.625], [1.695, 4.059, 14.6], [4.674, 7.184, 19.361], [9.266, 1.933, 16.171], [7.49, 1.723, 15.995], [10.489, 2.976, 13.235], [7.517, 5.782, 15.742], [0.06, 9.549, 15.959], [4.952, 1.446, 12.069], [8.313, 6.906, 12.871], [6.3, 3.77, 16.309], [0.024, 1.25, 20.072], [8.226, 7.179, 14.728], [9.432, 5.545, 17.508], [7.119, 0.176, 13.203], [0.272, 9.309, 18.854], [7.102, 7.468, 20.31], [1.92, 3.178, 17.046], [5.035, 9.442, 15.123], [3.187, 6.031, 14.19], [9.589, 0.701, 17.498]]}, "structure_after_r2SCAN": {"cell_angstrom": [10.5, 10.5, 30.0], "elements": "O O O O O O Si Si Si O O O Si O Si Si Si Si O O O O O Si O O O Si O O Si O O O Si O O O Si O O Si O O O O O Si Si O Si O O O O O Si O O Si O Si O Si Si Si O O Si O O O O Hf Hf O Hf Hf O O Hf O O O Hf O O O O O O O Hf O Hf O O O O O Hf Hf O O O Hf Hf Hf O Hf O Hf O O O Hf O Hf O O O O O Hf O O O O O Hf O O Hf O Hf O O O Hf O O Hf Hf O O O Ga O Ac O Ac O O Ac O Ga Ac O O Ac Ac O O O", "tags": "11001100000011010001100001110101101101101100000100001011100001010101011112222112122221212122212121222122211211112112121221211112221211111111221211111111111111111111", "positions_angstrom": [[9.862, 7.26, 15.328], [5.62, 6.122, 9.514], [2.245, 6.961, 6.147], [9.739, 0.756, 5.36], [-0.038, 1.432, 10.764], [6.536, 10.289, 10.591], [4.377, 3.445, 6.928], [8.325, 4.834, 6.709], [2.793, 5.748, 7.076], [3.972, 4.904, 6.296], [1.731, 2.239, 8.999], [9.006, 8.667, 5.688], [3.628, 0.686, 11.451], [3.356, 9.956, 12.45], [6.05, 4.673, 8.937], [7.525, 0.375, 11.721], [5.438, 9.182, 6.765], [8.047, 7.608, 6.485], [8.058, 1.578, 7.131], [3.777, 3.7, 13.092], [3.813, 7.819, 10.778], [2.16, 9.079, 7.898], [0.265, 2.458, 6.937], [9.608, 6.411, 8.72], [4.755, 3.789, 8.489], [6.805, 3.91, 10.125], [1.538, 8.306, 13.954], [10.422, 10.371, 11.199], [3.973, 8.956, 6.089], [8.516, 4.49, 12.022], [6.451, 1.424, 7.009], [7.907, 1.979, 11.511], [5.102, 1.91, 14.563], [10.213, 9.863, 7.568], [9.139, 6.057, 11.962], [0.905, 3.805, 11.091], [1.187, 9.284, 5.49], [9.35, 6.272, 10.337], [3.173, 4.621, 14.266], [9.506, 5.06, 7.822], [-0.019, 5.839, 12.868], [4.984, 2.621, 13.152], [5.422, 9.258, 8.408], [1.712, 4.614, 7.547], [3.032, 2.526, 6.815], [6.487, 8.022, 6.358], [5.645, 2.652, 6.297], [4.241, 6.939, 9.633], [9.346, 2.083, 6.271], [3.34, 6.514, 8.388], [2.411, 8.58, 6.362], [6.914, 4.845, 7.556], [7.86, 9.159, 15.274], [8.411, 7.38, 8.094], [0.556, 9.46, 10.034], [8.891, 10.032, 11.508], [1.273, 2.403, 10.511], [0.404, 7.352, 8.491], [8.251, 6.157, 5.772], [1.647, 2.975, 7.569], [6.047, 0.08, 6.205], [2.074, 9.715, 13.386], [5.942, 1.275, 8.542], [7.319, 3.484, 11.578], [10.173, 9.781, 5.947], [5.472, 0.011, 9.425], [8.738, 3.546, 5.787], [3.976, 0.22, 9.96], [0.667, 8.96, 8.511], [6.302, 3.561, 12.836], [0.749, 10.225, 12.572], [2.364, 1.672, 11.469], [9.685, 3.795, 15.847], [1.761, 4.642, 22.92], [8.758, 4.636, 22.926], [0.009, 0.501, 22.629], [0.015, 7.226, 24.022], [6.436, 0.15, 15.071], [5.246, 9.652, 20.755], [7.012, 5.751, 22.642], [3.499, 10.142, 16.354], [7.012, 0.502, 22.636], [5.264, 6.082, 24.453], [-0.006, 3.222, 22.438], [3.511, 1.973, 24.021], [7.332, 1.64, 19.521], [1.759, 0.833, 24.439], [1.787, 7.42, 19.578], [5.258, 3.27, 24.406], [4.967, 2.393, 19.7], [1.77, 8.526, 24.385], [3.528, 8.475, 22.433], [0.006, 1.974, 24.021], [7.08, 4.502, 18.399], [3.519, 7.228, 24.021], [9.915, 1.239, 14.623], [8.765, 8.523, 24.399], [0.074, 4.134, 18.498], [1.765, 6.086, 24.445], [1.753, 3.272, 24.388], [5.265, 9.887, 22.917], [-0.018, 8.28, 20.277], [8.761, 0.828, 24.446], [3.514, 0.502, 22.627], [5.269, 8.524, 24.396], [5.514, 0.524, 19.064], [1.51, 0.541, 19.111], [5.264, 4.637, 22.929], [1.673, 9.727, 20.8], [0.122, 3.398, 20.276], [3.318, 4.783, 18.458], [3.455, 8.703, 20.301], [5.256, 0.827, 24.444], [8.867, 9.529, 20.778], [8.743, 4.194, 20.76], [7.008, 1.974, 24.028], [5.319, 4.708, 20.806], [8.76, 9.887, 22.919], [2.11, 2.411, 19.504], [8.768, 6.08, 24.45], [3.519, 3.223, 22.44], [3.473, 10.251, 18.997], [3.516, 5.75, 22.636], [3.532, 3.784, 20.159], [1.374, 6.006, 16.628], [1.735, 4.539, 20.873], [3.817, 4.257, 15.708], [8.752, 3.271, 24.404], [7.007, 3.22, 22.443], [1.763, 9.891, 22.913], [9.162, 7.064, 19.523], [0.011, 5.748, 22.636], [2.739, 6.709, 17.975], [1.822, 0.82, 17.177], [8.743, 0.277, 19.098], [7.055, 9.665, 18.679], [2.8, 8.404, 16.932], [2.233, 10.574, 14.757], [1.091, 6.455, 14.468], [5.116, 0.678, 17.145], [0.009, 8.473, 22.436], [7.017, 7.227, 24.028], [6.886, 3.539, 20.092], [7.018, 8.472, 22.438], [1.575, 4.227, 14.462], [4.423, 7.412, 19.164], [9.054, 2.098, 15.994], [7.278, 1.883, 15.901], [10.369, 3.114, 13.148], [7.345, 6.042, 15.616], [-0.069, 9.724, 15.801], [4.874, 1.612, 11.906], [8.186, 7.073, 12.762], [6.156, 3.993, 16.095], [-0.234, 1.447, 19.93], [8.067, 7.41, 14.603], [9.235, 5.748, 17.319], [6.942, 0.232, 13.181], [0.029, 9.52, 18.676], [6.854, 7.661, 20.085], [1.711, 3.386, 16.886], [4.847, 9.522, 15.108], [3.072, 6.183, 14.019], [9.411, 0.924, 17.351]]}, "run_times": ["melt and quench of 2 cells with the learned potential PET-MAD, 64 runs (164 atoms): 3,773 to 7,438 s each on 4 vCPUs (AMD EPYC).", "r²SCAN relaxation, 128 runs (164 atoms): 340 to 8,489 s each on 16 vCPUs (AMD EPYC, Intel Xeon).", "HSE06 single point, 4 runs (164 atoms): 819 to 1,460 s each on 16 vCPUs (AMD EPYC)."]}